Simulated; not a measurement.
{"series": "Core levels of the products of the adsorption of PH3 on metals with adsorbed O", "what_changes": "the metal, with its usual cover of O", "about": "These values are gathered from the members' own records, and the series may have further members that aren't given here. A pair of members is compared in the methods that have both. The methods disagree on it if two put it in opposite orders, each by more than any stated margin, and it's otherwise too close to tell if one is within that margin. Signs are counted likewise. A percentage is null where the mean size is within the margin. Agreement between methods doesn't show that they're right.", "quantities": [{"quantity": "P 2p3/2 binding energy from the Fermi level, in eV", "methods_and_checks": ["Plane-wave PAW DFT in VASP 6.6.1, as the difference of total energies with and without a core hole, corrected on a surface for the hole's periodic images. Each functional takes the same structure, which r²SCAN+rVV10 in our DFT code relaxed, mostly from a learned potential's proposal. Each element's binding energies are tied to one measured line, so the functionals' agreement on their size shows little, and it's their changes between members that test them. The runs have a frozen core, and on our test molecules r²SCAN's 2p shifts of Al, Si, P and S were on average 6 to 7% larger than all-electron PySCF's, by up to 0.6 eV, and some metals' were off by as large a share or more. A small shift whose initial- and final-state parts nearly cancel can be off by a larger one. A member with unlike atoms of an element gives the sort that its note names. Unless the quantity names an element, that atom can be of another element from one member to the next, as the one that binds comes first. Outside metals each face has its own zero, its vacuum level, so a change of binding energy between faces includes that of their potentials, and spectra wouldn't show it as it stands. Members can differ in their site and coverage, and their own records have the known errors."], "members": [{"member": "Ru(0001), with a quarter layer of O in hcp hollows (2×2)", "note": "2p3/2 of P in PH2, bonded to 2 H, and to 3 Ru of the surface; its sort is unchecked against measurements", "r²SCAN": 129.5, "RPBE": 129.56, "PBEsol": 129.57}, {"member": "Ir(111), with a quarter layer of O in fcc hollows (2×2)", "note": "2p3/2 of P in HP, bonded to H, and to O and 2 Ir of the surface; its sort is unchecked against measurements", "r²SCAN": 130.74, "RPBE": 130.74, "PBEsol": 130.74}], "agreement": {"margin": 0.1, "all methods": {"on_each_member's_sign": {"agree": 2, "disagree": 0}, "on_each_pair's_order": {"agree": 1, "disagree": 0}}, "RPBE against r²SCAN": {"on_each_member's_sign": {"agree": 2, "disagree": 0}, "on_each_pair's_order": {"agree": 1, "disagree": 0}, "mean_difference": 0.03, "mean_absolute_difference_as_percent_of_the_mean_size": 0.0, "mean_absolute_difference_in_changes_between_members_as_percent_of_their_mean_size": 4.8}, "PBEsol against r²SCAN": {"on_each_member's_sign": {"agree": 2, "disagree": 0}, "on_each_pair's_order": {"agree": 1, "disagree": 0}, "mean_difference": 0.035, "mean_absolute_difference_as_percent_of_the_mean_size": 0.0, "mean_absolute_difference_in_changes_between_members_as_percent_of_their_mean_size": 5.6}}}, {"quantity": "shift from free PH3's P bonded to 3 H, in eV", "methods_and_checks": ["Plane-wave PAW DFT in VASP 6.6.1, as the difference of total energies with and without a core hole, corrected on a surface for the hole's periodic images. Each functional takes the same structure, which r²SCAN+rVV10 in our DFT code relaxed, mostly from a learned potential's proposal. Each element's binding energies are tied to one measured line, so the functionals' agreement on their size shows little, and it's their changes between members that test them. The runs have a frozen core, and on our test molecules r²SCAN's 2p shifts of Al, Si, P and S were on average 6 to 7% larger than all-electron PySCF's, by up to 0.6 eV, and some metals' were off by as large a share or more. A small shift whose initial- and final-state parts nearly cancel can be off by a larger one. A member with unlike atoms of an element gives the sort that its note names. Unless the quantity names an element, that atom can be of another element from one member to the next, as the one that binds comes first. Outside metals each face has its own zero, its vacuum level, so a change of binding energy between faces includes that of their potentials, and spectra wouldn't show it as it stands. Members can differ in their site and coverage, and their own records have the known errors."], "members": [{"member": "Ru(0001), with a quarter layer of O in hcp hollows (2×2)", "note": "2p3/2 of P in PH2, bonded to 2 H, and to 3 Ru of the surface; counted from free PH3's P bonded to 3 H; its sort is unchecked against measurements", "r²SCAN": -2.33, "RPBE": -2.46, "PBEsol": -2.17}, {"member": "Ir(111), with a quarter layer of O in fcc hollows (2×2)", "note": "2p3/2 of P in HP, bonded to H, and to O and 2 Ir of the surface; counted from free PH3's P bonded to 3 H; its sort is unchecked against measurements", "r²SCAN": -0.59, "RPBE": -0.83, "PBEsol": -0.57}], "agreement": {"margin": 0.1, "all methods": {"on_each_member's_sign": {"agree": 2, "disagree": 0}, "on_each_pair's_order": {"agree": 1, "disagree": 0}}, "RPBE against r²SCAN": {"on_each_member's_sign": {"agree": 2, "disagree": 0}, "on_each_pair's_order": {"agree": 1, "disagree": 0}, "mean_difference": -0.185, "mean_absolute_difference_as_percent_of_the_mean_size": 12.7, "mean_absolute_difference_in_changes_between_members_as_percent_of_their_mean_size": 6.3}, "PBEsol against r²SCAN": {"on_each_member's_sign": {"agree": 2, "disagree": 0}, "on_each_pair's_order": {"agree": 1, "disagree": 0}, "mean_difference": 0.09, "mean_absolute_difference_as_percent_of_the_mean_size": 6.2, "mean_absolute_difference_in_changes_between_members_as_percent_of_their_mean_size": 8.0}}}, {"quantity": "shift from the substrate's own line, of a surface atom that the species has changed, in eV", "methods_and_checks": ["Plane-wave PAW DFT in VASP 6.6.1, as the difference of total energies with and without a core hole, corrected on a surface for the hole's periodic images. Each functional takes the same structure, which r²SCAN+rVV10 in our DFT code relaxed, mostly from a learned potential's proposal. Each element's binding energies are tied to one measured line, so the functionals' agreement on their size shows little, and it's their changes between members that test them. The runs have a frozen core, and on our test molecules r²SCAN's 2p shifts of Al, Si, P and S were on average 6 to 7% larger than all-electron PySCF's, by up to 0.6 eV, and some metals' were off by as large a share or more. A small shift whose initial- and final-state parts nearly cancel can be off by a larger one. A member with unlike atoms of an element gives the sort that its note names. Unless the quantity names an element, that atom can be of another element from one member to the next, as the one that binds comes first. Outside metals each face has its own zero, its vacuum level, so a change of binding energy between faces includes that of their potentials, and spectra wouldn't show it as it stands. Members can differ in their site and coverage, and their own records have the known errors."], "members": [{"member": "Ru(0001), with a quarter layer of O in hcp hollows (2×2)", "note": "3d5/2 of surface Ru bonded to H and 9 Ru, and to P of the species; its sort is unchecked against measurements", "r²SCAN": -0.32, "RPBE": -0.3, "PBEsol": -0.32}, {"member": "Ir(111), with a quarter layer of O in fcc hollows (2×2)", "note": "4f7/2 of surface Ir bonded to 9 Ir, and to P of the species; its sort is unchecked against measurements", "r²SCAN": -0.27, "RPBE": -0.28, "PBEsol": -0.29}], "agreement": {"margin": 0.1, "all methods": {"on_each_member's_sign": {"agree": 2, "disagree": 0}, "on_each_pair's_order": {"agree": 0, "disagree": 0, "too_close_to_tell": 1}}, "RPBE against r²SCAN": {"on_each_member's_sign": {"agree": 2, "disagree": 0}, "on_each_pair's_order": {"agree": 0, "disagree": 0, "too_close_to_tell": 1}, "mean_difference": 0.005, "mean_absolute_difference_as_percent_of_the_mean_size": 5.1, "mean_absolute_difference_in_changes_between_members_as_percent_of_their_mean_size": null}, "PBEsol against r²SCAN": {"on_each_member's_sign": {"agree": 2, "disagree": 0}, "on_each_pair's_order": {"agree": 0, "disagree": 0, "too_close_to_tell": 1}, "mean_difference": -0.01, "mean_absolute_difference_as_percent_of_the_mean_size": 3.4, "mean_absolute_difference_in_changes_between_members_as_percent_of_their_mean_size": null}}}]}